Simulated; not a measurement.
{"formula": "BeSeO3·H2O", "space_group": "P2_12_12_1", "property": "point defect", "of": {"defect": "Cl on O's site", "site": ["O", "4a", 0.2336, 0.4152, 0.142]}, "method": {"name": "HSE06 supercell at one k-point, with the atoms held where r²SCAN left them after a search in PBEsol, and corrected for its size", "program": "VASP 6.6.1, with our DFT code for the band gap and the permittivities, and pydefect 0.10.1 for the correction"}, "notes": ["Only the nearest neighbours are listed, so longer bonds may be left out.", "The remaining notes are on the crystal's structure and ground state.", "The gap in r²SCAN is typically 20 to 30% too narrow, by our tests."], "caution": "Some of these results are doubtful; see the notes after them.", "structure": {"cell": {"a": 5.593, "b": 7.524, "c": 7.819}, "sites": [["Be", "4a", 0.114, 0.2383, 0.2323], ["H", "4a", 0.1325, 0.5918, 0.5588], ["H", "4a", 0.2269, 0.5381, 0.1845], ["Se", "4a", 0.2077, 0.0842, 0.5764], ["O", "4a", 0.091, 0.0874, 0.0836], ["O", "4a", 0.1614, 0.767, 0.2117], ["O", "4a", 0.21, 0.8302, 0.8841], ["O", "4a", 0.2336, 0.4152, 0.142]], "relaxed_in": "r²SCAN", "starting_structure": "a calculated one from the Materials Project"}, "values": {"host_band_gap_eV": 6.58, "stable_charges": [1, -1], "transition_levels": [{"charges": "+1/-1", "above_valence_band_eV": 3.62, "below_conduction_band_eV": 2.96}]}, "ground_state": {"method": "r²SCAN", "program": "our DFT code", "energy_above_hull_meV_per_atom": 0, "magnetic_order": "none"}, "notes_on_the_results": {"notes": ["Charges from +1 to −1 were calculated, in a supercell of 128 atoms whose images lie 11.2 Å apart. There, at one mean-value k-point, away from Γ, VASP relaxed 14 defect structures with PBEsol, and then, with r²SCAN, the best at each charge that the defect held. A relaxation stops, often at its first step in the second functional, once it is predicted to gain under 4 meV more in the first or 8 meV in the second, and that gain is counted. One that runs out of steps may have up to 50 meV left. The size correction (after Kumagai and Oba) uses a static permittivity of 4.4 to 6.1 by axis. Of three sites it is on the one that is lowest at a charge of +1, by 0.30 and 0.31 eV in PBEsol. Its other charges were started only there, and on another site its levels may differ. Of the four sites that O has, only three were calculated.", "VASP then ran HSE06 on three of the defect's structures and on the perfect cell, with the atoms held. Those are the states that were stable in r²SCAN or might become so, and the hybrid hasn't tested any other charge. The valence-band top is the perfect cell's highest level, moved by r²SCAN's step from its k-point to the true top, and the gap of 6.6 eV is HSE06's by our DFT code.", "As the Fermi level rises through the gap, the defect's charge goes from +1 to −1. (+1/−1) lies 3.62 eV above the valence-band top and 2.96 eV below the conduction-band bottom. It takes more than one electron at once (negative U), and there the charge 0 lies 0.15 eV higher.", "Counting from the valence-band top, the study from r²SCAN's energies, in the same gap, has (+1/−1) at 3.59 eV.", "At a charge of +1, it has 2 H at 1.84 to 1.89 Å and 1 Be at 2.08 Å, where O had 2 H at 0.99 Å and 1 Be at 1.65 Å, and 2 H atoms have moved 1.0 Å away from the defect's site. At a charge of −1, it has 1 Be at 1.99 Å and 1 H at 2.01 Å, where O had 2 H at 0.99 Å and 1 Be at 1.65 Å (of which 1 H is now 2.66 Å away), and lies 0.3 Å off the site, and one H atom has moved 1.8 Å away from the defect's site.", "HSE06 often makes so wide a gap too narrow, by a few tenths of an eV or, in the widest, by over 2 eV, so levels may lie further from one edge or both than is given, and one just inside the true gap may be missed."], "on_the_method": {"known_error": "Twenty donors' levels were 0.13 eV from measured ones on average, but the eight deeper than 0.1 eV were 0.3 off and the worst 1.2."}}, "run_times": {"this_property": ["Our DFT code, r²SCAN single point (32 atoms, 36 k-points): 30 s on 4 vCPUs (Intel Xeon).", "Our DFT code, HSE06 single point with band energies (32 atoms, 16 k-points, bands at 1 k-point): 62 s on 16 vCPUs (AMD EPYC).", "Our DFT code, r²SCAN single point with band energies (32 atoms, 54 k-points, bands at 4 k-points): 25 s on 4 vCPUs (AMD EPYC).", "Our DFT code, r²SCAN DFPT Γ-point phonons, permittivity and Born charges with their ground state (32 atoms, 36 k-points, further k-points of its own for the field's response): 80 s on 16 vCPUs (AMD EPYC).", "pydefect, finite-size charge corrections, 16 runs: 2 to 3 s each on 4 vCPUs (AMD EPYC), summing to 42 s.", "Its runs, timed or not, include those on the perfect crystal, and the semilocal search for the defect's structures."]}}